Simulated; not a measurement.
{"formula": "Pt4SeS3", "space_group": "P-4m2", "property": "refractive index and optical absorption", "method": {"name": "r²SCAN by independent particles, moved to HSE06's gap, without excitons, local fields, phonons or spin–orbit coupling", "program": "dft", "known_error": "In our tests on 54 crystals with direct gaps over 1.2 eV, it missed the refractive index measured below the gap by 3% on average, while Abbe numbers were about a quarter too high, and absorption near the edge was often only half the measured."}, "notes": ["The onsets share the error of HSE06's gap. In our tests on nine compounds of Pd, Pt or Ir without moments, none an oxide, fluoride or chloride, HSE06 missed the measured gap by 0.3 eV on average, either way."], "caution": "Some of these results are doubtful; see the notes after them.", "values": {"refractive_index_at_long_wavelengths": 3.32, "electronic_permittivity": 11.0, "refractive_index_at_589_nm": 3.86, "refractive_index_at_589_nm_by_polarisation": {"across c": 3.49, "along c": 4.5}, "birefringence_at_long_wavelengths": 0.569, "birefringence_at_589_nm": 1.016, "abbe_number": null, "onset_of_direct_absorption_at_1_per_μm_eV": 1.99, "onset_above_band_gap_eV": 0.42, "onset_of_direct_absorption_at_10_per_μm_eV": 2.43, "direct_absorption_at_589_nm_per_μm": 1.1, "efficiency_of_an_ideal_solar_cell_0.5_μm_thick_by_direct_absorption_percent": 21.1}, "structure": {"cell": {"a": 3.536, "c": 12.395}, "sites": [["Pt", "2g", 0, 0.5, 0.1331], ["Pt", "2g", 0, 0.5, 0.6221], ["Se", "1a", 0, 0, 0], ["S", "1d", 0, 0, 0.5], ["S", "2e", 0, 0, 0.2556]], "relaxed_in": "r²SCAN", "starting_structure": "a calculated one from the Materials Project"}, "ground_state": {"method": "r²SCAN", "program": "dft", "energy_above_hull_meV_per_atom": 14, "magnetic_order": "none"}, "notes_on_the_results": {"notes": ["Every transition is moved up by 0.94 eV, which makes the least direct gap 1.56 eV, as in HSE06. That is also its band gap.", "The transition across r²SCAN's least direct gap, at M, is forbidden or nearly so: its Kane energy 2|p|²/m is under 0.01 eV. The first transition at that point whose mean Kane energy is 1 eV or more lies 1.18 eV higher.", "Direct absorption that is under 1 per μm, but can still matter in a thick piece, begins at the least direct gap of 1.56 eV.", "Some polarisation reaches 1 per μm at 1.74 eV, and at 2.39 eV all of them do, a spread of 0.65 eV. By axis, it is first reached at 2.39 eV across c and 1.74 eV along c.", "Up to 9 eV, the mean ε₂, smoothed, has peaks of 18 at 3.8 eV and 8.4 at 7.9 eV.", "Light of 589 nm lies above the direct gap, so the index there is the real part of a complex one, which we haven't tested and which can change fast with the wavelength. The mean index rises by 0.4916 from 656 to 486 nm, for an Abbe number of 5.8, which doesn't count, since the crystal absorbs at or near those wavelengths.", "Sunlight (AM1.5G) offers 26.9 mA/cm² above the band gap of 1.56 eV, of which a film 500 nm thick on a mirror, with no reflection at its front, absorbs 18.3. With only the radiative loss of a perfect absorber with that gap, a film's efficiency would be 21.1%. That is as uncertain as the absorption near the edge.", "The shift exceeds the gap that it corrects, so the strength of the absorption near the edge is uncertain. If p, d or f levels of Pt form a band edge, spin–orbit coupling mixes them, which can brighten a weak or forbidden transition, though not one that parity forbids, and can shrink the spread between polarisations.", "Spin–orbit coupling, which is left out, narrows the least direct gap by 0.09 eV, and may move the onsets by as much.", "The remaining notes are on the crystal's structure and ground state.", "At its size, the gap in r²SCAN is typically 20 to 40% too narrow, by our tests, and can be under half the real one."]}, "run_times": {"this_property": ["HSE06 single point with band energies, 2 runs (8 atoms, 128 k-points, bands at 1 k-point): 20 to 24 s each on 16 vCPUs (AMD EPYC).", "r²SCAN single point with independent-particle optics, 2 runs (8 atoms, 196 k-points): 26 s (1 k-point for the optics, 32 empty bands) and 3.9 min (51 empty bands) on 4 vCPUs (AMD EPYC).", "Together these used 29 vCPU-minutes."]}}